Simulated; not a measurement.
{"formula": "LaAu2InGe", "space_group": "P4/nmm", "property": "band gap", "method": {"name": "HSE06, without phonons or spin–orbit coupling", "program": "dft", "known_error": "In our tests HSE06 closed several narrow gaps, of up to 0.3 eV, and an optical one of 0.75 eV. A zero can also be false where the real crystal has a lower symmetry."}, "values": {"band_gap_eV": 0.0, "band_gap_with_spin_orbit_eV": null}, "structure": {"origin_choice": 2, "cell": {"a": 4.467, "c": 11.194}, "sites": [["La", "2c", 0.25, 0.25, 0.2265], ["Au", "2a", 0.75, 0.25, 0], ["Au", "2c", 0.25, 0.25, 0.6499], ["In", "2b", 0.75, 0.25, 0.5], ["Ge", "2c", 0.25, 0.25, 0.8721]], "relaxed_in": "r²SCAN", "starting_structure": "a guess, made by putting other elements into another crystal's structure, and relaxing or resizing it with learned potentials"}, "ground_state": {"method": "r²SCAN", "program": "dft", "energy_above_hull_meV_per_atom": 0, "band_gap_eV": 0.0, "band_gap_with_spin_orbit_eV": 0.0, "magnetic_order": "none"}, "notes_on_the_results": {"notes": ["HSE06 with spin–orbit coupling wasn't run, since so plain a metal would have no gap with it either."]}, "run_times": {"this_property": ["HSE06 single point with band energies (10 atoms, 72 k-points, bands at 8 k-points): 34 s on 16 vCPUs (AMD EPYC)."]}}